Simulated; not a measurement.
{"formula": "Ta2O5", "space_group": "C2/c", "property": "point defect", "of": {"defect": "Cl on O's site", "site": ["O", "4e", 0, 0.1032, 0.25]}, "method": {"name": "r²SCAN supercell at one k-point, searched from several starting structures in PBEsol, corrected for its size, and set against HSE06's band edges, with the energies of the states that are stable or nearly so from a larger supercell of 168 atoms", "program": "VASP 6.6.1, with our DFT code for the band edges and the permittivity, and pydefect 0.10.1 for the correction", "known_error": "Twenty donors' levels were 0.15 eV from measured ones on average, but the seven deeper than 0.1 eV were 0.4 off and the worst 1.4; formation energies were 0.5 eV off for Schottky and Frenkel pairs, nearly all in halides, and a like calculation of neutral oxygen vacancies was 0.8 eV off; those tests had no larger supercell."}, "notes": ["Only the nearest neighbours are listed, so longer bonds may be left out. An element's sites are numbered in the order in which the structure lists them. In such a compound of Ta, HSE06's gap may be too wide as well as too narrow, and the levels' depths err with it. The edges' error also passes into the formation energies of charged states, and of those with a shallow or localised carrier.", "The remaining notes are on the crystal's structure and ground state.", "In a wide-gap oxide of Ti, V, Nb, Ta, Mo or W, the gap in r²SCAN is typically 0 to 15% below the measured edge of absorption, by our tests."], "structure": {"cell": {"a": 12.82, "b": 4.867, "c": 5.534, "beta": 103.83}, "sites": [["Ta", "8f", 0.1403, 0.2463, 0.2653], ["O", "4e", 0, 0.1032, 0.25], ["O", "8f", 0.1103, 0.4452, 0.975], ["O", "8f", 0.2049, 0.0707, 0.6276]], "relaxed_in": "r²SCAN", "starting_structure": "a calculated one from the Open Quantum Materials Database"}, "values": {"host_band_gap_eV": 4.69, "stable_charges": [1, 0], "further_charges_may_be_stable": true, "transition_levels": [{"charges": "+1/0", "above_valence_band_eV": 4.28, "below_conduction_band_eV": 0.41, "kind": "electron localised at the defect"}], "formation_energy_with_fermi_level_at_valence_band_top_eV": {"+1": -2.43, "0": 1.85}, "formation_energy_with_fermi_level_in_mid_gap_eV": -0.09, "growth_for_these_energies": {"favours_the_defect": "most", "chemical_potentials_from_elements_at_0_K_eV": {"Cl": -2.04, "O": -4.2}, "in_equilibrium_with": ["solid Ta₂Cl₅ from the Materials Project"]}, "unpaired_electrons": {"+1": 0, "0": 1}, "capture_of_a_carrier": {"charge_before": 0, "captures": "hole", "zero_phonon_line_eV": 4.28, "relaxation_energy_eV": 0.62, "mean_phonon_energy_meV": 77, "huang_rhys_factor": 8.0, "classical_barrier_to_nonradiative_capture_eV": 5.46, "emission_peak_if_radiative_eV": 3.66, "emission_width_at_300_K_eV": 0.54}}, "ground_state": {"method": "r²SCAN", "program": "our DFT code", "energy_above_hull_meV_per_atom": 0, "magnetic_order": "none"}, "notes_on_the_results": {"notes": ["Charges from +1 to −1 were calculated, in a supercell of 70 atoms whose images lie 9.7 Å apart. There, at one mean-value k-point, away from Γ, VASP relaxed 24 defect structures with PBEsol, and then, with r²SCAN, the best at each charge that the defect held. A relaxation stops, often at its first step in the second functional, once it is predicted to gain under 4 meV more in the first or 8 meV in the second, and that gain is counted. One that runs out of steps may have up to 50 meV left. The size correction (after Kumagai and Oba) uses a static permittivity of 20 to 47 by axis. Each of three sites of O had its own search through the charges. The numbers here are for the site O1, on which the defect costs least in r²SCAN, to within 0.05 eV, at a charge of 0.", "Aligned by the mean electrostatic potential, HSE06's valence-band top lies 0.72 eV below r²SCAN's, and its conduction-band bottom 0.33 eV above r²SCAN's, whose gap is 3.64 eV with the supercell's settings. These values leave out spin–orbit coupling, which narrows the ground state's gap by 0.04 eV. Unless it is said below, a deep level stays put while those edges move, so its depth changes by that edge's shift.", "With r²SCAN, VASP also relaxed the states that are stable or nearly so in a larger supercell, of 168 atoms whose images lie 12.8 Å apart, and corrected them likewise. That changed their energies by 0.00 eV at +1 and 0.00 eV at 0 with the electron trapped. The results include those changes, while the structures, the relaxation that follows a capture and any other state's energy are the first cell's. Counting from the valence-band top, the first cell alone gave (+1/0) at 4.28 eV.", "At the level (+1/0) the electron is localised on a single Ta (one with 1 Cl and 5 O neighbours). Its energy is taken from the orbital that it fills, in the distorted cell with that orbital empty, since r²SCAN would spread it out, and moves with the conduction-band bottom from r²SCAN to HSE06. It isn't known whether the defect can turn negative, since no starting structure put a second electron into the first one's distortion.", "At a charge of +1, it has 2 Ta at 2.42 Å and 6 O at 2.77 to 2.93 Å, where O had 2 Ta at 1.91 Å and 4 O at 2.94 to 2.99 Å, and lies 0.5 Å off the site. At a charge of 0 the defect has the localised electron. 51% of its orbital is on one Ta, with 11% on another Ta nearby. The first Ta's 5 bonds to O, of 1.82 to 2.20 Å, change by between −0.01 and +0.09 Å, and its bond to Cl, of 2.43 Å, shortens by 0.03 Å.", "At a charge of 0 the defect can capture a hole from the valence-band top, which frees 4.28 eV. The atoms then move, by 2.0 amu^½ Å in mass-weighted distance, and give 0.62 eV to phonons, so the emission peaks at 3.66 eV. Of that relaxation, 0.32 eV is the correction for the cell's size, mostly for the ions' polarisation beyond it. The motion and its forces are only those within the cell. By the forces that set off that motion, the phonons' mean energy is 77 meV, and so the Huang–Rhys factor is 8.0. That makes the band 0.51 eV wide at half its height in the cold, and 0.54 eV at 300 K. The two states' parabolas cross 5.5 eV up, which is the classical barrier to capture without light. Any error in HSE06's gap passes into these energies. Stiff modes rule the phonons' mean energy, so the Huang–Rhys factor is a lower bound. The hole is taken from its band's edge, though by this method it first traps itself in this crystal, by 0.51 eV, which would lower the zero-phonon line by as much. In our tests in GaN, this method's emission peaks were 0.15 to 0.9 eV too low.", "The levels on the other sites are only for information, and are from r²SCAN's energies in the first supercell, counted from HSE06's valence-band top. On O2 it costs 0.21 eV more in mid-gap, and has (+1/0) at 4.05 eV. On O3 it costs 0.82 eV more in mid-gap, and has (+1/0) at 4.31 eV.", "Cl₂ and O₂ are taken as no richer than at 1000 K and 1 bar, and all else is at 0 K. With the Fermi level less than 2.43 eV above the valence-band top its energy is below zero, so it would form until it had pushed the Fermi level back."]}, "run_times": {"this_property": ["Our DFT code, r²SCAN single point (14 atoms, 60 k-points): 4 s on 4 vCPUs (AMD EPYC).", "Our DFT code, HSE06 single point with band energies (14 atoms, 36 k-points, bands at 7 k-points): 61 s on 16 vCPUs (AMD EPYC).", "Our DFT code, r²SCAN single point with band energies (14 atoms, 120 k-points, bands at 4 k-points): 8 s on 4 vCPUs (AMD EPYC).", "Our DFT code, r²SCAN DFPT Γ-point phonons, permittivity and Born charges with their ground state (14 atoms, 60 k-points, 60-point k-mesh for the density and further k-points of its own for the field's response): 23 s on 16 vCPUs (AMD EPYC).", "pydefect, finite-size charge corrections, 34 runs: 2 to 3 s each on 4 vCPUs, summing to 82 s.", "Its runs, timed or not, include those on the perfect crystal, and any on an element, but not those behind its hull of competing phases."]}}